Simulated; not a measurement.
{"fragment": "SiF3N(CH3)2", "formula": "SiC2H6NF3", "face": "tetragonal MoSi₂(112)", "about": "Part of a network of reactions for the thermal atomic layer deposition of MoSi2 on itself. The slab was cut from the crystal at rev-vdW-DF2's lattice (a = 3.215, c = 7.867 Å), and is 8.3 Å thick, with its lowest 57% of atoms held and Si outermost. In rev-vdW-DF2 it had the lowest surface energy of 19 endings of 9 low-index faces that aren't polar, each in its smallest cell, at chemical potentials midway between those of the film's equilibria with its two neighbouring solids. In rev-vdW-DF2's tests of this slab with Cl, CO and an adatom, a finer k-mesh than the energies' moved an energy of adsorption by up to 0.02 eV (1.8%), a wider cell (where the site was the same) by 0.03 eV (2.3%), and more held layers by 0.09 eV (7.4%), where the percentages are of those energies' mean size. Its outer atoms shift off their symmetric places, in patterns that lie within 0.02 eV a cell of one another. The film is taken to be this form of the crystal, though it may grow in another, or be amorphous.", "method": "Plane-wave PAW DFT. rev-vdW-DF2 made the structures and vibrations, from starts that learned potentials proposed, and r²SCAN+rVV10, optB88-vdW and RPBE are single points on those structures. optB88-vdW is close kin to rev-vdW-DF2, so their agreement shows little, and RPBE has no dispersion, so it binds large fragments too weakly. A star marks what is adsorbed. Each fragment is alone in its cell on a clean face, where a film that grows is crowded and rough. Energies are electronic, with no zero-point energy unless they say so. The slab is Mo24Si60, with its lowest 48 atoms held, in a cell of 1.24 nm² by 27.5 Å, with a dipole correction. Its k-mesh is 2×2 shifted for structures and 3×3 for energies, which are extrapolated from a Gaussian smearing of 0.2 eV. Each energy had a search for lower electronic states. rev-vdW-DF2's also tested for a magnet, and the other methods have spin only where it found one. Free molecules and solids were relaxed in rev-vdW-DF2 too, in cells and meshes of their own, and each method has one cutoff for them and the slab. Atoms count as bonded within 1.22 times the sum of their covalent radii plus 0.1 Å, and hollows of different stacking aren't told apart. Wavenumbers are with the slab held still, so by the reduced mass the stretch of a bond to one of its atoms is too low, by up to about half where that atom is much the lighter.", "search": "The learned potential PET-MAD relaxed 112 starts, which were made by bringing the free molecule down onto the face, so a form that lies behind a barrier isn't among them. It then tried 96 changes to the lowest. Another learned potential relaxed 144 more starts. DFT relaxed 4 of the proposed structures.", "known_errors": ["Against 9 binding energies of H, O and small molecules on Ru, Rh and Ir, derived from measurements, the mean absolute error was 0.33 eV (29% of the mean size) in rev-vdW-DF2, 0.49 (43%) in r²SCAN+rVV10, 0.33 (29%) in optB88-vdW and 0.29 (25%) in RPBE. In rev-vdW-DF2, all of them were too strong. RPBE's error is mostly that of NH₃ and two alkanes, which it binds too weakly or not at all. In rev-vdW-DF2, 7 differences between them of over 0.2 eV (0.61 on average) were 25% off, and 100% had the right sign. So rev-vdW-DF2 missed our pass mark (0.2 eV and 25%, with differences under 50% off and 85% right in sign). Trends between faces are barely tested. No measured case had a halogen, a precursor or a large ligand, or was on Mo or a compound.", "A random 75 early fragments were searched again, about three times as hard and from another seed. In rev-vdW-DF2 that found a state over 0.1 eV lower (3% of a mean formation energy) in 6 of them, by at most 0.8 eV. The larger ones among them had had about 50 to 65 starts on PET-MAD, where later ones have 112."], "adsorption_energy_eV": {"reaction": "SiF3N(CH3)2(g) → SiF3N(CH3)2*", "rev-vdW-DF2": -0.83, "r²SCAN+rVV10": -0.97, "optB88-vdW": -0.89, "RPBE": 0.2, "range": "1.17 eV, 162% of their mean size (0.14 eV without RPBE)", "signs": "differ, but only by RPBE's"}, "formation_energy_eV": {"reaction": "2 CH4(g) + NH3(g) + SiH4(g) + 3 HF(g) → SiF3N(CH3)2* + 6 H2(g)", "rev-vdW-DF2": -3.4, "r²SCAN+rVV10": -3.63, "optB88-vdW": -3.67, "RPBE": -1.44, "range": "2.23 eV, 73% of their mean size (0.27 eV without RPBE)", "signs": "agree"}, "desorption": {"about": "Whole, by detailed balance with an ideal gas, assuming that every collision sticks with no barrier, on 15 sites a nm². It may react sooner. The adsorbate's atoms vibrate harmonically on a rigid slab, with imaginary modes and those under 50 cm⁻¹ raised to that, which understates the entropy of what is loosely bound.", "°C": [200, 300, 400], "rev-vdW-DF2_zero_point_change_on_adsorbing_eV": 0.03, "free_energy_of_adsorption_at_10_Pa_eV": {"rev-vdW-DF2": [0.55, 0.82, 1.09], "r²SCAN+rVV10": [0.4, 0.67, 0.94], "optB88-vdW": [0.48, 0.76, 1.03]}, "log10_rate_constant_per_s": {"rev-vdW-DF2": [9.7, 11.0, 11.9], "r²SCAN+rVV10": [8.1, 9.7, 10.8], "optB88-vdW": [9.0, 10.5, 11.5], "range": [1.6, 1.3, 1.1]}, "unbound_at_this_structure_or_too_weakly_bound_for_a_rate_in": ["RPBE"]}, "in_rev-vdW-DF2": {"bonded": "N to 1 Si", "bonds_to_the_slab_Å": {"N5–Si(s)": [2.14]}, "own_bonds_Å": {"C1–N5": 1.5, "N5–C6": 1.5, "N5–Si10": 1.77, "Si10–F11": 1.57, "Si10–F12": 1.59, "Si10–F13": 1.57}, "bader_charge_e": -0.05, "bader_charges_e": {"C1": 0.25, "N5": -1.5, "C6": 0.24, "Si10": 3.25, "F11": -0.85, "F12": -0.84, "F13": -0.85}, "work_function_eV": {"clean": 4.58, "with_it": 3.85}, "largest_move_of_a_slab_atom_Å": 0.04, "wavenumbers_cm-1": "26 42 54 74 83 119 161 195 221 242 249 269 282 307 372 401 446 636 822 884 939 983 987 1079 1088 1149 1216 1383 1410 1420 1430 1441 1447 2928 2930 3001 3001 3025 3028", "poses_and_their_eV_above_it_on_the_structures_mesh": [["N to 1 Si", 0.0], ["N to 1 Si", 0.06], ["no bond to the slab", 0.34]], "structure_Å": "C1 0.00 0.00 2.55; H2 0.14 0.16 3.62; H3 0.66 0.67 1.98; H4 0.25 -1.04 2.28; N5 -1.42 0.31 2.15; C6 -1.74 1.72 2.53; H7 -1.61 1.86 3.62; H8 -1.05 2.39 1.98; H9 -2.77 1.96 2.24; Si10 -2.53 -0.81 2.94; F11 -2.18 -2.30 2.58; F12 -2.35 -0.65 4.51; F13 -4.03 -0.43 2.61; Si(s) -1.43 0.23 0.01"}, "run_times": ["a search for a fragment's poses with the learned potential PET-MAD (97 atoms): 753 s on 16 vCPUs (AMD EPYC).", "relaxations with a learned potential, and not DFT (97 atoms): 31 s on one shared H100.", "rev-vdW-DF2 relaxation of a slab, 5 runs (84 to 97 atoms): 23 to 185 s each on 16 vCPUs (AMD EPYC).", "rev-vdW-DF2 single point on a slab, with a search for lower electronic states, 3 runs (84 to 97 atoms): 18 to 396 s each on 16 vCPUs (AMD EPYC).", "r²SCAN+rVV10 single point on a slab, with a search for lower electronic states, 2 runs (84 to 97 atoms): 123 to 157 s each on 16 vCPUs (AMD EPYC).", "optB88-vdW single point on a slab, with a search for lower electronic states, 2 runs (84 to 97 atoms): 34 to 66 s each on 16 vCPUs (AMD EPYC).", "RPBE single point on a slab, with a search for lower electronic states, 2 runs (84 to 97 atoms): 23 to 52 s each on 16 vCPUs (AMD EPYC).", "rev-vdW-DF2 force constants of an adsorbate by finite differences in the DFT code, 3 runs (97 atoms): 443 to 1,262 s each on 16 vCPUs (AMD EPYC, Intel Xeon)."]}